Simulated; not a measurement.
{"formula": "RhPb", "space_group": "P6/mmm", "property": "relaxed structure and ground state", "method": {"name": "revPBE", "program": "dft", "in_general": "The crystal is relaxed with density functional theory in a plane-wave PAW code, using revPBE, a GGA functional, with spin. DFT starts from a learned potential's guess (PET-MAD or PET-OMat) where that lies near the starting structure, and from the starting structure too where the guess goes far. A few collinear magnetic orders are tried wherever a moment survives, and the relaxation keeps the starting symmetry unless such an order lowers it. All this is at 0 K, for perfectly ordered crystals, without zero-point energy, spin–orbit coupling, a Hubbard U or long-range dispersion forces."}, "structure": {"cell": {"a": 5.786, "c": 4.547}, "sites": [["Rh", "3f", 0.5, 0, 0], ["Pb", "1a", 0, 0, 0], ["Pb", "2d", "1/3", "2/3", 0.5]], "relaxed_in": "revPBE", "starting_structure": "a measured one from the Crystallography Open Database", "before_relaxation": {"space_group": "P6/mmm", "cell": {"a": 5.678, "c": 4.428}, "sites": [["Rh", "3f", 0.5, 0, 0], ["Pb", "1a", 0, 0, 0], ["Pb", "2d", "1/3", "2/3", 0.5]]}}, "values": {"volume_Å3_per_atom": 21.97, "density_g_per_cm3": 11.72, "formation_energy_eV_per_atom": -0.063, "band_gap_eV": 0.0, "magnetic_order": "none"}, "measured": ["Measured at an unlisted temperature: a = 5.678 Å and c = 4.428 Å (Zeitschrift für Metallkunde 63, 751, 1972; COD 1537877). The relaxed volume is 6.6% larger."], "notes_on_the_results": {"notes": ["Relaxed RhPb: space group P6/mmm, 6 atoms in the primitive cell, 21.97 Å³ per atom, 11.72 g/cm³", "Neighbours: Rh has 6 Pb (4 at 2.82 and 2 at 2.89 Å) and 4 Rh at 2.89 Å. Pb1 has 6 Rh at 2.89 Å. Pb2 has 6 Rh at 2.82 Å and 3 Pb at 3.34 Å.", "Formation energy: −0.063 eV per atom, from fcc Rh (space group Fm-3m) and fcc Pb (space group Fm-3m).", "Magnetism: no moments. No lower state came from starting with parallel spins.", "Band gap (revPBE): none, so it is a metal. The density of states at the Fermi level, averaged over about 0.1 eV, is 0.37 per eV per atom."]}, "run_times": {"this_calculation": ["revPBE single point, 5 runs (6 atoms): from 5 s (288 k-points, light settings) to 9 s (288 k-points, spin-polarised, light settings) on 4 vCPUs (AMD EPYC), summing to 34 s.", "revPBE relaxation (6 atoms, 441 k-points, 5 steps): 15 s on 4 vCPUs (AMD EPYC).", "revPBE single point with band energies (6 atoms, 441 k-points, bands at 166 k-points): 14 s on 4 vCPUs (AMD EPYC).", "Together these used 4.2 vCPU-minutes."]}}